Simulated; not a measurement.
{"formula": "Ga3Sn5F19", "space_group": "I4cm", "property": "Mössbauer parameters", "of": {"nucleus": "119Sn"}, "method": {"name": "r²SCAN", "program": "dft", "known_error": "In our tests its isomer shifts missed 27 measured ones by 0.12 mm/s on average, and its splittings were typically a quarter off, and too large for tin(II)."}, "notes": ["The parameters are for atoms at rest. Velocities are for the γ ray of 23.87 keV. The splitting has the sign of eQVzz, for the excited level's tabulated quadrupole moment Q of −132 mb (Stone, IAEA, INDC(NDS)-0833, 2021). A site's number counts its element's sites in the structure's order.", "The isomer shift is against CaSnO₃ or SnO₂, from the density at the nucleus by a straight line that is fitted to the measured shifts of 27 sites. How well it ranks similar crystals hasn't been tested.", "Spin–orbit coupling is left out, which can move the gradients at and beside Sn. In our tests it moved some heavy elements' by next to nothing, and Bi's in Bi₂Se₃ by over half.", "The remaining notes are on the crystal's structure and ground state.", "The gap of a halide in r²SCAN is typically 25 to 35% too narrow, by our tests."], "structure": {"cell": {"a": 14.268, "c": 7.912}, "sites": [["Ga", "4a", 0, 0, 0], ["Ga", "8c", 0.1583, 0.6583, 0.2317], ["Sn", "4b", 0.5, 0, 0.0965], ["Sn", "16d", 0.0719, 0.2279, 0.1489], ["F", "4a", 0, 0, 0.2571], ["F", "8c", 0.0702, 0.5702, 0.318], ["F", "8c", 0.1183, 0.6183, 0.6619], ["F", "8c", 0.2411, 0.7411, 0.1391], ["F", "16d", 0.0326, 0.1268, 0.5119], ["F", "16d", 0.0571, 0.3097, 0.5809], ["F", "16d", 0.1088, 0.2519, 0.8876]], "relaxed_in": "r²SCAN", "starting_structure": "a guess, made by putting other elements into another crystal's structure, and relaxing or resizing it with learned potentials"}, "values": {"sites": {"Sn1": {"isomer_shift_mm_per_s": 4.57, "quadrupole_splitting_mm_per_s": 0.7, "Vzz_1e21_V_per_m2": -8.18, "asymmetry": 0.41, "Vzz_axis": "along c"}, "Sn2": {"isomer_shift_mm_per_s": 3.98, "quadrupole_splitting_mm_per_s": 1.14, "Vzz_1e21_V_per_m2": -13.3, "asymmetry": 0.47, "Vzz_axis": "at 35° to its shortest bond (to F)"}}, "mean_isomer_shift_mm_per_s": 4.1}, "ground_state": {"method": "r²SCAN", "program": "dft", "energy_above_hull_meV_per_atom": 6, "magnetic_order": "none"}, "notes_on_the_results": {"notes": ["By Löwdin's projections, Sn1's valence shell holds 1.86 s and 0.92 p electrons, of which the p orbital along the axis of Vzz holds 0.35 electrons, and the two across it 0.29 each on average; Sn2's valence shell holds 1.81 s and 0.96 p electrons, of which the p orbital along the axis of Vzz holds 0.41 electrons, and the two across it 0.27 each on average. These counts move charge from anions to cations, so they compare only between sites with like neighbours, and to about 0.03 electron. In our tests an imbalance of under 0.2 electron followed the gradient poorly. In a few test crystals an s electron was worth about +3.6 mm/s of shift, and a p electron −0.4."]}, "run_times": {"this_property": ["r²SCAN single point with electric field gradients (54 atoms, 45 k-points): 25 s on 16 vCPUs (AMD EPYC).", "r²SCAN single point (54 atoms, 45 k-points): 48 s on 16 vCPUs (AMD EPYC).", "Together these used 19 vCPU-minutes."]}}